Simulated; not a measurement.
{"formula": "Ba2MgAs2", "space_group": "Cmc2_1", "property": "point defect", "of": {"defect": "Ba on Mg's site"}, "method": {"name": "r²SCAN+rVV10 supercell at one k-point, searched from several starting structures in PBEsol, corrected for its size, and set against HSE06's band edges", "program": "VASP 6.6.1, with our DFT code for the band edges and the permittivity, and pydefect 0.10.1 for the correction"}, "notes": ["Charges from +2 to −2 were calculated, in a supercell of 50 atoms whose images lie 12.1 Å apart. There, at one mean-value k-point, away from Γ, VASP relaxed 15 defect structures with PBEsol, and then, with r²SCAN+rVV10, the best at each charge that the defect held. A relaxation stops, often at its first step in the second functional, once it is predicted to gain under 4 meV more in the first or 8 meV in the second, and that gain is counted. One that runs out of steps may have up to 50 meV left. The size correction (after Kumagai and Oba) uses a static permittivity of 15.2 to 15.7 by axis.", "The remaining notes are on the crystal's structure and ground state.", "The gap in r²SCAN+rVV10 is typically 20 to 30% too narrow, by our tests."], "caution": "Some of these results are doubtful; see the notes after them.", "values": {"host_band_gap_eV": 1.46, "stable_charges": [0], "transition_levels": [], "formation_energy_with_fermi_level_at_valence_band_top_eV": {"+2": 1.93, "+1": 1.41, "0": 1.13}, "formation_energy_with_fermi_level_in_mid_gap_eV": 1.13, "growth_for_these_energies": {"favours_the_defect": "most", "chemical_potentials_from_elements_at_0_K_eV": {"Ba": -0.43, "Mg": -0.03}, "in_equilibrium_with": ["solid Ba₃As₂ (structure by analogy)"]}, "opposite_growth": {"chemical_potentials_from_elements_at_0_K_eV": {"Ba": -0.6, "Mg": -0.01}, "in_equilibrium_with": ["solid BaMg₂As₂ from the Materials Project"], "adds_to_formation_energy_eV": 0.19}}, "structure": {"cell": {"a": 4.58, "b": 17.3, "c": 8.138}, "sites": [["Ba", "4a", 0, 0.0422, 0], ["Ba", "4a", 0, 0.2037, 0.3275], ["Mg", "4a", 0, 0.4072, 0.1411], ["As", "4a", 0, 0.168, 0.7135], ["As", "4a", 0, 0.4437, 0.8031]], "relaxed_in": "r²SCAN+rVV10", "starting_structure": "a calculated one from the Open Quantum Materials Database"}, "ground_state": {"method": "r²SCAN+rVV10", "program": "our DFT code", "energy_above_hull_meV_per_atom": 0, "magnetic_order": "none"}, "notes_on_the_results": {"notes": ["Aligned by the mean electrostatic potential, HSE06's valence-band top lies 0.23 eV below r²SCAN+rVV10's, and its conduction-band bottom 0.12 eV above r²SCAN+rVV10's, whose gap is 1.11 eV with the supercell's settings. Unless it is said below, a deep level stays put while those edges move, so its depth changes by that edge's shift.", "The defect is neutral at every Fermi level, with no level in the gap. No positive state was found to be stable in the gap (though the crossing (+1/0) lies only 0.29 eV inside the valence band).", "At a charge of 0, it has 4 As at 3.06 to 3.14 Å and 2 Ba at 3.55 Å, where Mg had 4 As at 2.70 to 2.90 Å and 2 Ba at 3.47 Å.", "At a charge of +2 and +1, where it isn't stable, the last carriers may be the band's own, which only so small a cell holds near the defect. An electron that might trap itself beside it wasn't sought. Only the nearest neighbours are listed, so longer bonds may be left out.", "Another form of this crystal is 2 meV per atom lower, so this one may be unstable to a distortion that this supercell can't hold."], "on_the_method": {"known_error": "This sort of defect wasn't checked systematically, but donors' levels deeper than 0.1 eV were 0.4 eV from measured ones on average, and anion vacancies' 0.6 eV; formation energies were 0.5 eV off for Schottky and Frenkel pairs, nearly all in halides, and a like calculation of neutral oxygen vacancies was 0.8 eV off."}}, "run_times": {"this_property": ["Our DFT code, r²SCAN single point, 2 runs (10 atoms): 12 s (36 k-points) and 25 s (144 k-points) on 4 vCPUs (AMD EPYC).", "Our DFT code, r²SCAN single point with band energies, 2 runs (10 atoms, 36 k-points): 18 s (bands at 17 k-points) and 36 s (bands at 62 k-points) on 4 vCPUs (AMD EPYC).", "Our DFT code, HSE06 single point with band energies (10 atoms, 48 k-points, bands at 2 k-points): 2.8 min on 16 vCPUs (AMD EPYC).", "Our DFT code, r²SCAN single point with band energies (10 atoms, 80 k-points, bands at 4 k-points): 18 s on 4 vCPUs (AMD EPYC).", "Our DFT code, r²SCAN DFPT Γ-point phonons, permittivity and Born charges with their ground state (10 atoms, 80 k-points, further k-points of its own for the field's response): 79 s on 16 vCPUs (AMD EPYC).", "pydefect, finite-size charge corrections, 15 runs: 2 to 3 s each on 4 vCPUs, summing to 33 s.", "Its runs, timed or not, include those on the perfect crystal, and any on an element, but not those behind its hull of competing phases."]}}